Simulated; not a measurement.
{"formula": "Ba5(BO3)3F", "space_group": "Pnma", "property": "spin–orbit splittings at the band edges", "method": {"name": "r²SCAN with spin–orbit coupling", "program": "dft", "known_error": "In our tests on 11 semiconductors with no atom heavier than tellurium, r²SCAN's split-off energies were typically 5% under the measured ones (in Carrier and Wei, arXiv:cond-mat/0403409), while its gaps are usually too narrow, and its spin splittings have had only one test against measurement (Sakano et al., arXiv:1205.3005)."}, "notes": ["The bands, and so the gap, were made self-consistent with spin–orbit coupling, with no atom moved.", "The crystal has an inversion, which with time reversal keeps every level twofold, so no band's spins are split.", "The remaining notes are on the crystal's structure and ground state.", "The gap in r²SCAN is typically 20 to 30% too narrow, by our tests."], "structure": {"cell": {"a": 7.634, "b": 14.835, "c": 10.304}, "sites": [["Ba", "4c", 0.2125, 0.25, 0.021], ["Ba", "8d", 0.0258, 0.6103, 0.2525], ["Ba", "8d", 0.2463, 0.1194, 0.3739], ["B", "4c", 0.2212, 0.25, 0.6145], ["B", "8d", 0.1986, 0.0403, 0.0602], ["O", "4c", 0.067, 0.25, 0.5452], ["O", "4c", 0.2194, 0.25, 0.7493], ["O", "4c", 0.3801, 0.25, 0.5507], ["O", "8d", 0.0919, 0.0892, 0.1429], ["O", "8d", 0.2211, 0.0374, 0.6048], ["O", "8d", 0.2252, 0.0681, 0.9332], ["F", "4c", 0.3958, 0.25, 0.2356]], "relaxed_in": "r²SCAN", "starting_structure": "a measured one from the Crystallography Open Database"}, "values": {"r²SCAN_gap_without_the_coupling_eV": 4.63, "r²SCAN_gap_with_the_coupling_eV": 4.63, "valence_top_at": "Γ", "conduction_bottom_at": "Γ", "valence_spin_splitting_meV": 0, "valence_spin_splitting_coefficient_α_eV_Å": 0, "conduction_spin_splitting_meV": 0, "conduction_spin_splitting_coefficient_α_eV_Å": 0}, "measured": ["Measured: optical gap 5.42 eV (orthorhombic, Sr5(BO3)3F type, single crystal, 80 K, optical absorption)."], "ground_state": {"method": "r²SCAN", "program": "dft", "energy_above_hull_meV_per_atom": 0, "magnetic_order": "none"}, "notes_on_the_results": {"notes": ["Without the coupling, neither edge is a threefold level that lies clear of the other bands, so no split-off energy is given."]}, "run_times": {"this_property": ["r²SCAN+SOC single point with band energies (72 atoms, 12 k-points, with a search for the band edges over many further k-points): 3.3 min on 16 vCPUs (AMD EPYC)."]}}